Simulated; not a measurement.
{"formula": "Na2LiTlBr4", "space_group": "Cmcm", "property": "Bader charges", "method": {"name": "r²SCAN+rVV10, with Bader's analysis of the density", "program": "our DFT code", "known_error": "In our tests on over 100 crystals, our DFT code's and VASP's mean charges of an element differed by 0.01 e in the median, and by about 0.3 e at most, in perchlorates, where our DFT code's match a calculation with all the electrons."}, "notes": ["A Bader charge is not an oxidation state: in a salt it's usually smaller, and in an alloy it also counts how the atoms share the space.", "Our own script averages the atoms' charges, and gives any maximum of the density on a bond between two like atoms of a non-metal or metalloid to those atoms.", "The values leave out spin–orbit coupling.", "The remaining notes are on the crystal's structure and ground state.", "Without spin–orbit coupling, the gap in r²SCAN+rVV10 of a halide of Tl or Pb is typically about 10% too narrow.", "With spin–orbit coupling a gap in r²SCAN+rVV10 is usually too narrow, so it needn't be nearer the real one than the gap without."], "structure": {"cell": {"a": 4.234, "b": 14.358, "c": 14.499}, "sites": [["Na", "8f", 0, 0.3723, 0.0503], ["Li", "4c", 0, 0.8429, 0.25], ["Tl", "4c", 0, 0.1173, 0.25], ["Br", "4a", 0, 0, 0], ["Br", "4c", 0, 0.4355, 0.25], ["Br", "8f", 0, 0.2623, 0.6163]], "relaxed_in": "r²SCAN+rVV10", "starting_structure": "a calculated one from the Alexandria database"}, "values": {"mean_charges_e": {"Na": 0.87, "Li": 0.89, "Tl": 0.7, "Br": -0.84}, "mean_basin_volumes_Å3": {"Na": 9.6, "Li": 3.6, "Tl": 32.1, "Br": 41.4}}, "ground_state": {"method": "r²SCAN+rVV10", "program": "our DFT code", "energy_above_hull_meV_per_atom": 26, "magnetic_order": "none"}, "run_times": {"this_property": ["Our DFT code, r²SCAN+rVV10 single point with Bader charges (16 atoms, 96 k-points): 10 s on 16 vCPUs (Intel Xeon)."]}}